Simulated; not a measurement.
{"formula": "Ca4Pd3Sb8", "space_group": "P-4m2", "property": "relaxed structure and formation energy", "method": {"name": "r²SCAN+rVV10", "program": "dft"}, "notes": ["A learned potential took the relaxation's first steps, and DFT finished it. No distortion of lower symmetry was looked for, except any that an order of spins or orbitals brings, so the crystal may be unstable against one.", "The values with spin–orbit coupling rest on a further run, with no atom moved. All the others leave it out.", "The hull is built from a list of measured and predicted phases of these elements, in the same method. Most of those were relaxed by a learned potential and then loosely by DFT, which in a few left the potential's cell as it was.", "In our tests the cohesive energies of 22 transition metals missed by 0.4 eV per atom on average, and a compound carries its elements' errors in proportion.", "The states at the Fermi level are averaged over about 0.1 eV.", "A label such as Ca1 counts that element's sites, in the structure's order.", "The formation energy is relative to fcc Ca, fcc Pd (ferromagnetic in r²SCAN+rVV10, unlike the real metal; the moments lower that metal by about 10 meV per Pd atom) and rhombohedral Sb.", "Our list of phases has no other structure of this formula, so none was compared."], "structure": {"cell": {"a": 4.421, "c": 19.624}, "sites": [["Ca", "2g", 0, 0.5, 0.1258], ["Ca", "2g", 0, 0.5, 0.619], ["Pd", "1a", 0, 0, 0], ["Pd", "1b", 0.5, 0.5, 0], ["Pd", "1c", 0.5, 0.5, 0.5], ["Sb", "2e", 0, 0, 0.2514], ["Sb", "2f", 0.5, 0.5, 0.2528], ["Sb", "2g", 0, 0.5, 0.4334], ["Sb", "2g", 0, 0.5, 0.9241]], "relaxed_in": "r²SCAN+rVV10", "before_relaxation": {"source": "a calculated one from the Alexandria database", "space_group": "P-4m2", "cell": {"a": 4.496, "c": 19.29}, "sites": [["Ca", "2g", 0, 0.5, 0.1249], ["Ca", "2g", 0, 0.5, 0.6184], ["Pd", "1a", 0, 0, 0], ["Pd", "1b", 0.5, 0.5, 0], ["Pd", "1c", 0.5, 0.5, 0.5], ["Sb", "2e", 0, 0, 0.2525], ["Sb", "2f", 0.5, 0.5, 0.2528], ["Sb", "2g", 0, 0.5, 0.4303], ["Sb", "2g", 0, 0.5, 0.9214]]}}, "values": {"formation_energy_eV_per_atom": -0.702, "energy_above_hull_meV_per_atom": 78, "cohesive_energy_eV_per_atom": 3.67, "band_gap_eV": 0.0, "states_at_fermi_level_per_eV_per_atom": 0.51, "unenhanced_sommerfeld_coefficient_mJ_per_K2_per_mol_of_atoms": 1.19, "density_g_per_cm3": 6.29, "volume_Å3_per_atom": 25.57, "magnetic_order": "none", "formation_energy_with_spin_orbit_eV_per_atom": -0.702, "band_gap_with_spin_orbit_eV": 0.0, "states_at_fermi_level_with_spin_orbit_per_eV_per_atom": 0.51, "dimensions_of_bonding": 3, "is_polar": false, "nearest_neighbours_Å": {"Pd–Sb": 2.57, "Sb–Sb": 3.13, "Ca–Pd": 3.22, "Ca–Sb": 3.28}, "neighbours": {"Ca1": "8 Sb (4 at 3.28, 2 at 3.31 and 2 at 3.33 Å) and 4 Pd at 3.31 Å [distorted cuboctahedron; 1 more Sb at 3.96 Å]", "Ca2": "2 Pd at 3.22 Å and 9 Sb at 3.29 to 3.64 Å", "Pd1 and Pd2": "4 Sb at 2.67 Å, 4 Pd at 3.13 Å and 4 Ca at 3.31 Å", "Pd3": "4 Sb at 2.57 Å and 4 Ca at 3.22 Å", "Sb1 and Sb2": "4 Sb at 3.13 Å and 4 Ca at 3.31 to 3.37 Å", "Sb3": "2 Pd at 2.57 Å (119° apart) and 5 Ca (4 at 3.29 and 1 at 3.64 Å)", "Sb4": "4 Pd at 2.67 Å and 4 Ca at 3.28 Å"}, "lowest_mixture_of_other_formulas": [{"formula": "CaSb", "space_group": "P-62m", "share_of_atoms": 0.4, "formation_energy_eV_per_atom": -1.09, "structure_is_by_analogy": true}, {"formula": "PdSb2", "space_group": "Pa-3", "share_of_atoms": 0.4, "formation_energy_eV_per_atom": -0.353, "structure_is_from": "the Materials Project"}, {"formula": "CaPdSb", "space_group": "Pnma", "share_of_atoms": 0.2, "formation_energy_eV_per_atom": -1.013, "structure_is_from": "the Materials Project"}], "energy_above_that_mixture_meV_per_atom": 78}, "notes_on_the_results": {"notes": ["No lower state came from starting with parallel or opposed spins."], "on_the_method": {"known_error": "On compounds with a large volume per atom in our tests, it missed measured formation enthalpies by 0.06 eV per atom and volumes by 1.7% on average. Its competing phases and elements may have used any of our builds. Put on one zero, their energies agreed within 0.13 meV per atom in nine of ten, but about one magnetic run in fifty ended in another state."}}, "run_times": {"relaxation_and_ground_state": ["The learned potential PET-MAD, first guess at the structure, which DFT may not use (15 atoms): 11 s on 4 vCPUs (Intel Xeon).", "r²SCAN+rVV10 single point, 2 runs (15 atoms): 36 s (98 k-points, light settings) and 51 s (32 k-points, spin-polarised) on 4 vCPUs (Intel Xeon).", "r²SCAN+rVV10 single point, 9 runs (15 atoms): from 20 s to 46 s (both of those: 98 k-points, spin-polarised, light settings) on 16 vCPUs (Intel Xeon), summing to 4.3 min.", "r²SCAN+rVV10 relaxation, 2 runs (15 atoms, 5 steps): 27 s (98 k-points) and 48 s (256 k-points) on 16 vCPUs (Intel Xeon).", "r²SCAN+rVV10 single point with band energies (15 atoms, 128 k-points, bands at 77 k-points): 45 s on 16 vCPUs (Intel Xeon).", "r²SCAN+rVV10 single point with density of states (15 atoms, 50 k-points, 400-point k-mesh for the density of states): 32 s on 16 vCPUs (Intel Xeon).", "r²SCAN+rVV10+SOC single point with density of states (15 atoms, 50 k-points, 400-point k-mesh for the density of states): 88 s on 16 vCPUs (Intel Xeon).", "Together these used 2.3 vCPU-hours."]}}